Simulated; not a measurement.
{"formula": "VCrAlC", "space_group": "P-6m2", "property": "magnetic moments under pressure", "method": {"name": "r²SCAN, from cells of slightly less and more volume with the shape and atoms relaxed, at 0 K", "program": "dft", "known_error": "In our tests of r²SCAN on three strongly magnetic metals, the net moment's fall with pressure was within 12% of the measured one in two of them, but three times too small in YFe₂, and in 29 crystals whose d ln m/d ln V was 1 or more, another meta-GGA found no magnetic order in half, and typically differed by a factor of two in the rest."}, "notes": ["The remaining notes are on the crystal's structure and ground state.", "r²SCAN puts the magnetic metals Cr, Fe and Co too low in energy beside many of their compounds, so one that has been made can seem unstable, most of all where that element is among its competing phases.", "r²SCAN can give a metal moments that are too large, or that the real one lacks, and can choose the wrong order."], "caution": "The crystal's structure or ground state is in some doubt; see the notes after the results.", "values": {"log_moment_slope_with_log_volume": 2.45, "hydrostatic_bulk_modulus_GPa": 168}, "measured": ["Measured on CrVAlC (MAX 211, P63/mmc): bulk modulus 219 GPa (anvil cell compression)."], "structure": {"cell": {"a": 2.877, "c": 12.938}, "sites": [["V", "2g", 0, 0, 0.3335], ["Cr", "2h", "1/3", "2/3", 0.1628], ["Al", "1a", 0, 0, 0], ["Al", "1d", "1/3", "2/3", 0.5], ["C", "2i", "2/3", "1/3", 0.2467]], "relaxed_in": "r²SCAN", "starting_structure": "a calculated one from the Open Quantum Materials Database"}, "ground_state": {"method": "r²SCAN", "program": "dft", "energy_above_hull_meV_per_atom": 61, "magnetic_order": "antiferromagnetic"}, "notes_on_the_results": {"notes": ["With 2% less and more volume (steps of 0.02 in ln V), and the shape and atoms relaxed, in the same magnetic order, the pressure changes by +3.52 and −3.21 GPa, which is a bulk modulus of 168 GPa. Each 1% of volume changes a by 0.34% and c by 0.31%.", "The integral of the spin density's size, which is 0.52 μB per atom, changes by −4.90% when squeezed and by +4.91% when stretched, so d ln m/d ln V is 2.45.", "The remaining notes are on the crystal's structure and ground state.", "A non-collinear magnetic order, of which none was calculated, is likely to be lower.", "In its magnetic order, a distortion strains the crystal by up to 0.3% and shifts atoms by up to 0.01 Å, which is averaged out in the structure that is given."]}, "run_times": {"this_property": ["r²SCAN relaxation in a fixed cell, 6 runs (32 atoms, 240 k-points, spin-polarised): from 96 s (2 steps) to 3.0 min (4 steps) on 16 vCPUs (Intel Xeon), summing to 12 min."]}}